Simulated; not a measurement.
{"formula": "Sc2CuAu3", "space_group": "P4mm", "property": "electric field gradients and quadrupole couplings", "method": {"name": "r²SCAN", "program": "dft", "known_error": "These runs use's own PAW data, which differ from the ground state's."}, "notes": ["The gradients are for atoms at rest. Vzz is the tensor's principal value of largest size. A coupling is the size of eQVzz/h, for the isotope's tabulated quadrupole moment Q (Stone, IAEA, INDC(NDS)-0833, 2021). A site's number counts its element's sites in the structure's order.", "Spin–orbit coupling is left out, which can move the gradients at and beside Au. In our tests it moved some heavy elements' by next to nothing, and Bi's in Bi₂Se₃ by over half."], "caution": "Some of these results are doubtful; see the notes after them.", "values": {"sites": {"Sc1": {"Vzz_1e21_V_per_m2": 0.46, "asymmetry": 0.0, "isotope": "45Sc", "quadrupole_coupling_size_MHz": 2.43, "highest_NQR_line_MHz": 0.52}, "Sc2": {"Vzz_1e21_V_per_m2": -0.39, "asymmetry": 0.0, "isotope": "45Sc", "quadrupole_coupling_size_MHz": 2.06, "highest_NQR_line_MHz": 0.442}, "Cu": {"Vzz_1e21_V_per_m2": -2.07, "asymmetry": 0.0, "isotope": "63Cu", "quadrupole_coupling_size_MHz": 11.0, "highest_NQR_line_MHz": 5.52}, "Au1": {"Vzz_1e21_V_per_m2": -23.0, "asymmetry": 0.0, "Vzz_axis": "along c (along its bonds to Cu and Sc)", "isotope": "197Au", "quadrupole_coupling_size_MHz": 304, "highest_NQR_line_MHz": 152}, "Au2": {"Vzz_1e21_V_per_m2": -9.36, "asymmetry": 0.0, "Vzz_axis": "along c (along its bonds to Au and Sc)", "isotope": "197Au", "quadrupole_coupling_size_MHz": 124, "highest_NQR_line_MHz": 61.9}, "Au3": {"Vzz_1e21_V_per_m2": -16.4, "asymmetry": 0.0, "Vzz_axis": "along c (along its bonds to Au and Sc)", "isotope": "197Au", "quadrupole_coupling_size_MHz": 216, "highest_NQR_line_MHz": 108}}}, "structure": {"cell": {"a": 3.489, "c": 8.633}, "sites": [["Sc", "1a", 0, 0, 0], ["Sc", "1b", 0.5, 0.5, 0.4942], ["Cu", "1a", 0, 0, 0.3269], ["Au", "1a", 0, 0, 0.647], ["Au", "1b", 0.5, 0.5, 0.1747], ["Au", "1b", 0.5, 0.5, 0.8363]], "relaxed_in": "r²SCAN", "starting_structure": "a calculated one from the Open Quantum Materials Database"}, "ground_state": {"method": "r²SCAN", "program": "dft", "energy_above_hull_meV_per_atom": 2, "magnetic_order": "none"}, "notes_on_the_results": {"notes": ["By Löwdin's projections in the DFT code, Au1's d orbitals hold 9.62 electrons, and dxy + dx²−y² − (dxz + dyz)/2 − dz² is +0.01, with z along the axis of Vzz; Au2's d orbitals hold 9.63 electrons, and dxy + dx²−y² − (dxz + dyz)/2 − dz² is +0.04, with z along the axis of Vzz; Au3's d orbitals hold 9.63 electrons, and dxy + dx²−y² − (dxz + dyz)/2 − dz² is +0.02, with z along the axis of Vzz. These counts move charge from anions to cations, so they compare only between sites with like neighbours, and to about 0.03 electron. A positive imbalance makes Vzz more positive, but uneven p orbitals, which aren't counted, often outweigh it.", "The gradient at Au1, Au2 and Au3 is less sure than the known error says. Those of linear gold(I) were 11 to 38% too small, and those of square-planar gold(III) up to 1.9 mm/s off, most of all where the measured one is near zero.", "At Sc1, Sc2 and Cu, a coarser mesh of k-points may change the gradient by up to a quarter, or by 0.04 × 10²¹ V/m² where it is small."]}, "run_times": {"this_property": ["r²SCAN single point with electric field gradients (6 atoms, 3,888 k-points): 2.1 min on 4 vCPUs (Intel Xeon).", "r²SCAN single point with electric field gradients on a coarser k-mesh as a check (6 atoms, 1,690 k-points): 26 s on 4 vCPUs (Intel Xeon).", "r²SCAN single point (6 atoms, 784 k-points): 25 s on 4 vCPUs (AMD EPYC).", "Together these used 12 vCPU-minutes."]}}